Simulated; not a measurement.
{"formula": "Pb2ZrTiO6", "space_group": "P4mm", "property": "point defect", "of": {"defect": "O vacancy", "site": ["O", "1b", 0.5, 0.5, 0.4109]}, "method": {"name": "r²SCAN supercell at one k-point, searched from several starting structures in PBEsol, corrected for its size, and set against HSE06's band edges", "program": "VASP 6.6.1, with our DFT code for the band edges and the permittivity, and pydefect 0.10.1 for the correction", "known_error": "Seven anion vacancies' levels were 0.6 eV from measured ones on average; formation energies were 0.5 eV off for Schottky and Frenkel pairs, nearly all in halides, and a like calculation of neutral oxygen vacancies was 0.8 eV off."}, "notes": ["In such a compound of Pb and Ti, HSE06's gap may be too wide as well as too narrow, and the levels' depths err with it. The edges' error also passes into the formation energies of charged states, and of those with a shallow or localised carrier.", "The remaining notes are on the crystal's structure and ground state.", "The gap in r²SCAN is typically 20 to 30% too narrow, by our tests."], "caution": "Some of these results are doubtful; see the notes after them.", "values": {"host_band_gap_eV": 3.01, "stable_charges": [2, 1, 0], "further_charges_may_be_stable": true, "transition_levels": [{"charges": "+2/+1", "above_valence_band_eV": 3.01, "below_conduction_band_eV": 0.0, "kind": "shallow donor"}, {"charges": "+1/0", "above_valence_band_eV": 3.01, "below_conduction_band_eV": 0.0, "kind": "shallow donor"}], "formation_energy_with_fermi_level_at_valence_band_top_eV": {"+2": -2.96, "+1": 0.04, "0": 3.05}, "formation_energy_with_fermi_level_in_mid_gap_eV": 0.05, "growth_for_these_energies": {"favours_the_defect": "most", "chemical_potentials_from_elements_at_0_K_eV": {"O": -2.5}, "in_equilibrium_with": ["the phases into which the crystal would decompose, in its place", "elemental Pb", "solid PbO from the Materials Project"]}, "opposite_growth": {"chemical_potentials_from_elements_at_0_K_eV": {"O": -1.1}, "in_equilibrium_with": ["the phases into which the crystal would decompose, in its place", "O₂ gas at 1000 K and 1 bar"], "adds_to_formation_energy_eV": 1.4}}, "structure": {"cell": {"a": 3.999, "c": 8.565}, "sites": [["Pb", "1a", 0, 0, 0], ["Pb", "1a", 0, 0, 0.4698], ["Zr", "1b", 0.5, 0.5, 0.711], ["Ti", "1b", 0.5, 0.5, 0.2056], ["O", "1b", 0.5, 0.5, 0.4109], ["O", "1b", 0.5, 0.5, 0.9393], ["O", "2c", 0.5, 0, 0.1733], ["O", "2c", 0.5, 0, 0.6519]], "relaxed_in": "r²SCAN", "starting_structure": "a calculated one from the Materials Project"}, "ground_state": {"method": "r²SCAN", "program": "our DFT code", "energy_above_hull_meV_per_atom": 37, "magnetic_order": "none"}, "notes_on_the_results": {"notes": ["Charges from +2 to 0 were calculated, in a supercell of 80 atoms whose images lie 11.3 Å apart. There, at one mean-value k-point, away from Γ, VASP relaxed six defect structures with PBEsol, and then, with r²SCAN, the best at each charge that the defect held. A relaxation stops, often at its first step in the second functional, once it is predicted to gain under 4 meV more in the first or 8 meV in the second, and that gain is counted. One that runs out of steps may have up to 50 meV left. The size correction (after Kumagai and Oba) uses a static permittivity taken as 20 to over 200 by axis. In our DFT code's perturbation theory with r²SCAN a polar vibration is too near zero in frequency to fix the permittivity, and that vibration is taken as real and very soft. Of three sites it is on the one that is lowest at a charge of +2, by 0.35 and 0.45 eV in PBEsol. Its other charges were started only there, and on another site its levels may differ. Of the four sites that O has, only three were calculated.", "Aligned by the mean electrostatic potential, HSE06's valence-band top lies 0.41 eV below r²SCAN's, and its conduction-band bottom 0.52 eV above r²SCAN's, whose gap is 2.08 eV with the supercell's settings. These values leave out spin–orbit coupling, which narrows the ground state's gap by 0.02 eV. Unless it is said below, a deep level stays put while those edges move, so its depth changes by that edge's shift.", "The level (+2/+1) is shallow: no deeper state of its electron was found by a search that began in PBEsol, and a hydrogen-like model with a calculated band mass of 0.93 free-electron masses binds it by under 0.01 eV. The level (+1/0) is shallow: no deeper state of its electron was found by a search that began in PBEsol, and a hydrogen-like model with a calculated band mass of 0.93 free-electron masses binds it by under 0.01 eV.", "At a charge of +2, its nearest Ti (at first 1.76 Å away) moves about 0.5 Å outwards.", "These energies put the crystal 37 meV per atom above its competing phases of other formulas, so it is taken as level with them, which narrows the chemical potentials' range or fixes them.", "No run was made at a negative charge, since the search stops where PBEsol shows no level of the defect's own for more electrons, so such a state isn't ruled out.", "O₂ is taken as no richer than at 1000 K and 1 bar, and all else is at 0 K. With the Fermi level less than 1.48 eV above the valence-band top its energy is below zero, so it would form until it had pushed the Fermi level back.", "The remaining notes are on the crystal's structure and ground state.", "Another structure of this formula, one from the Materials Project in space group P4mm too but with its atoms arranged differently, lies 16 meV per atom below the crystal."]}, "run_times": {"this_property": ["Our DFT code, r²SCAN single point (10 atoms, 64 k-points): 8 s on 4 vCPUs (AMD EPYC).", "Our DFT code, HSE06 single point with band energies (10 atoms, 64 k-points, bands at 1 k-point): 26 s on 16 vCPUs (AMD EPYC).", "Our DFT code, r²SCAN single point with band energies (10 atoms, 128 k-points, bands at 4 k-points): 8 s on 4 vCPUs (AMD EPYC).", "Our DFT code, r²SCAN DFPT Γ-point phonons, permittivity and Born charges with their ground state (10 atoms, 100 k-points, further k-points of its own for the field's response): 21 s on 16 vCPUs (AMD EPYC).", "Our DFT code, r²SCAN DFPT Γ-point phonons with their ground state (10 atoms, 432 k-points): 55 s on 16 vCPUs (AMD EPYC).", "pydefect, finite-size charge corrections, 7 runs: 2 to 3 s each on 4 vCPUs (AMD EPYC), summing to 18 s.", "Its runs, timed or not, include those on the perfect crystal, and any on an element, but not those behind its hull of competing phases."]}}